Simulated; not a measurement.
{"material": "amorphous Si₃N₄", "defect": "Br in place of N", "method": "These results are calculated by density functional theory, in the hybrid HSE06 unless a key names another functional. The film is modelled by 6 periodic cells, with no surface, which were chosen from 32 for a low energy, a wide gap and few dangling bonds. First learned NEP potentials quenched them from the melt at about 20 K/ps and a chosen density, with springs against gas molecules, and the learned PET-MAD-S 1.6 annealed those. r²SCAN then aged each by keeping whichever of over 100 local disturbances lowered it, and r²SCAN+rVV10 relaxed it to zero stress. Plain r²SCAN then relaxed its atoms once more. Each site is a random N atom of a cell. The film only relaxes about the defect, and isn't melted or annealed with it, so an impurity that was there during growth may be bonded otherwise. Our plane-wave PAW DFT code relaxed each charge at fixed volume and spin, first in r²SCAN (500 eV) from distorted starts and from the neighbouring charges' structures, and then in HSE06 (450 eV) from the best of those, at Γ. Spin–orbit coupling and zero-point motion are left out. Charged cells have Kumagai and Oba's correction, and vertical levels that of Gake et al., both in our own code, with the film's dielectric constants from perturbation theory in r²SCAN, at Γ in one to three of its cells.", "known_error": "In our tests, mostly on vacancies, H and main-group guests in oxides and nitrides, a site's thermodynamic level in HSE06 moved by 0.05 eV in VASP at the same structures (root mean square), by 0.2 in a cell four times as large, and by 0.2 with 60% more starts, which moved a mean of six sites by 0.1. Most hardly moved, and a few by 1 eV or more. Those starts moved HSE06's vertical levels by 0.4 eV, and formation energies in both HSE06 and r²SCAN by 0.2, apart from two sites in Si₃N₄. Where we compared them, HSE06's gaps of such cells lay from about 1.5 eV under measured ones (SiO₂ and AlN) to about 1 over (Nb₂O₅), so whether a level near an edge is in a real film's gap isn't settled.", "check_against_measurements": "We found no measured level of an identified defect in an amorphous nitride. In HSE06, eleven vertical levels in amorphous oxides were 0.9 eV from measured absorption, photoemission and detrapping energies (root mean square), which misses our bar of 0.6, though an absorption also has the attraction that these leave out. The error in a change was 1.2 eV, against 2.1 for predicting none. HSE06's thermodynamic levels in two silicate glasses failed against redox potentials in melts: under 80% of pairs were in order, and changes were worse than predicting none. A melt compensates each charge and these cells don't, and the errors follow the defect's charge, by about 1 eV for each unit.", "warnings": ["Some of these results are doubtful; see the notes after them."], "definitions": "A level is the Fermi level at which two relaxed charges are equal in energy, whatever barrier lies between them. A vertical level keeps the atoms of its first charge, and has no attraction between electron and hole. Each method's edges are its own highest filled and lowest empty levels of the same cell with nothing added. They can be tail states, and they and the film's own traps can lie on the miscoordinated atoms that a fast quench leaves. U is the level at which a charge gains an electron less that at which it loses one. It is given only at sites where every carrier is on or beside the defect, so its mean needn't be the difference of the mean levels. A carrier counts as spread if under about half of it lies in a sphere of 15 atoms' volume. So small a cell can't hold a shallow, hydrogen-like state. A state with no unpaired electron is spin-restricted. Each method has its own state of each charge, which is the lowest that it found, except that one with a spread carrier has to be 0.7 eV lower to count, and one with a carrier trapped elsewhere 0.5 eV. Charges that weren't tried can be lower, as the film itself can trap further carriers. A bond is any contact within 0.45 Å of the covalent radii's sum that no third atom bridges at over 80°. Formation energies have the Fermi level at the method's own valence edge, and exchange atoms with solid Br₂ and N₂ molecules. They leave out what the glass itself gained, where undoing the defect shows a gain. An atom's spin or share is that in its Voronoi cell.", "charges_tried": ["+2", "+1", "0", "−1"], "site": "3 of 6", "place_angstrom": [8.69, 7.51, 9.84], "bonds_of_the_N_that_was_there_in_r2scan": "Si at 1.72, Si at 1.77, Si at 1.78 Å", "the_host_cells_atoms_by_number_of_bonds_in_r2scan": {"N": {"2": 2, "3": 58, "4": 4}, "Si": {"4": 46, "5": 2}}, "structure_before_relaxing_made_from_the_r2scan_host": {"lattice_angstrom": [[10.363, -0.041, -0.136], [-0.044, 10.863, -0.003], [-0.137, -0.004, 10.615]], "positions_angstrom": {"N1": [3.04, 2.51, 8.43], "N2": [-0.09, 9.05, 1.24], "N3": [1.96, 9.87, 6.26], "N4": [-0.07, 11.38, 4.75], "N5": [0.28, 3.41, 8.57], "N6": [6.81, 1.57, 6.49], "N7": [0.49, 6.35, 8.91], "N8": [5.92, 7.85, 3.99], "N9": [4.31, 0.57, 6.84], "N10": [3.05, 3.86, 4.14], "N11": [4.93, 1.54, 4.39], "N12": [10.06, 4.34, 0.41], "N13": [9.51, 6.53, 1.94], "N14": [2.11, 1.58, 4.83], "N15": [7.26, 5.48, 0.38], "N16": [8.99, 7.84, 4.51], "N17": [4.69, 0.67, 9.92], "N18": [4.78, 9.0, 10.05], "N19": [0.64, 0.8, 7.42], "N20": [9.69, 5.72, 6.24], "N21": [2.15, 7.24, 5.91], "N22": [6.83, 2.34, 9.8], "N23": [4.6, 6.34, 0.4], "N24": [0.63, 3.12, 2.92], "N25": [9.13, 1.8, 0.97], "N26": [2.05, 4.66, 6.71], "N27": [7.23, 5.23, 6.66], "N28": [8.1, 3.93, 2.38], "N29": [4.66, 8.51, 6.81], "N30": [4.69, 3.41, 6.43], "N31": [3.4, 6.92, 8.5], "N32": [0.88, 5.75, 4.14], "N33": [4.54, 5.79, 5.53], "N34": [4.69, 3.61, 0.44], "N35": [1.81, 2.39, 0.62], "N36": [10.05, 8.76, 7.19], "N37": [7.55, 8.2, 1.79], "N38": [2.55, 10.18, 0.77], "N39": [6.65, 3.65, 4.76], "N40": [8.69, -0.62, 2.88], "N41": [6.31, 1.79, 1.8], "N42": [3.6, 1.41, 2.37], "N43": [8.1, 1.71, 3.92], "N44": [7.56, 7.81, 6.54], "N45": [8.73, 0.95, 8.56], "N46": [0.87, 8.62, 3.64], "N47": [9.04, 2.95, 6.47], "N48": [3.75, 7.38, 2.89], "N49": [0.96, 0.48, 2.42], "N50": [7.62, 5.99, 4.08], "N51": [3.59, 9.48, 4.52], "N52": [2.67, 10.45, 8.66], "N53": [5.63, 10.14, 2.57], "N54": [8.56, 5.0, 8.76], "N55": [6.17, 7.05, 8.76], "N56": [2.23, 7.42, 0.35], "N57": [7.39, 10.55, 0.2], "N58": [5.56, 5.2, 2.7], "N59": [2.22, 4.71, 9.71], "N60": [8.18, 10.38, 5.86], "N61": [0.71, 9.08, 9.41], "N62": [2.53, 4.99, 1.76], "N63": [6.62, 9.94, 8.14], "Si64": [9.86, 1.98, 7.73], "Si65": [3.51, 10.14, 10.1], "Si66": [7.54, 6.21, 9.46], "Si67": [3.42, 2.16, 3.93], "Si68": [7.61, 0.29, 7.33], "Si69": [-0.07, 7.1, 3.56], "Si70": [3.61, 1.02, 8.36], "Si71": [1.25, 0.56, 5.87], "Si72": [4.93, 6.43, 3.76], "Si73": [6.28, 8.32, 7.52], "Si74": [5.98, 10.22, 9.72], "Si75": [1.0, 5.84, 5.91], "Si76": [5.22, 0.94, 2.8], "Si77": [3.81, 9.92, 6.21], "Si78": [7.52, 7.58, 3.44], "Si79": [2.05, 8.69, 4.9], "Si80": [8.7, 0.21, 4.36], "Si81": [7.75, 2.52, 5.39], "Si82": [1.98, 3.71, 8.28], "Si83": [2.07, 6.41, 9.5], "Si84": [8.74, 4.54, 7.14], "Si85": [10.15, 4.77, 9.37], "Si86": [2.92, 3.82, 0.46], "Si87": [9.01, 7.86, 0.9], "Si88": [2.27, 0.89, 1.43], "Si89": [0.0, 9.91, 2.71], "Si90": [6.99, 4.6, 3.44], "Si91": [5.61, 5.08, 0.93], "Si92": [0.8, 1.6, 3.7], "Si93": [5.21, 1.77, 6.05], "Si94": [1.71, 4.5, 3.22], "Si95": [7.26, 9.9, 1.81], "Si96": [1.07, 9.98, 7.97], "Si97": [3.63, 7.11, 6.8], "Si98": [0.2, 2.86, 1.2], "Si99": [5.88, 4.57, 6.0], "Si100": [3.42, 4.32, 5.73], "Si101": [7.94, 2.22, 2.23], "Si102": [5.66, 2.2, 0.15], "Si103": [3.22, 6.58, 1.46], "Si104": [8.75, 5.05, 1.27], "Si105": [8.83, 8.81, 6.04], "Si106": [4.71, 7.31, 9.63], "Si107": [1.38, 8.93, 0.37], "Si108": [10.0, 7.84, 8.69], "Si109": [8.15, 6.4, 5.68], "Si110": [8.03, 1.26, 10.16], "Si111": [4.7, 8.87, 3.36], "Br112": [8.69, 7.51, 9.84]}}, "gap_in_hse06_ev": 4.19, "gap_in_r2scan_ev": 3.3, "levels": [{"charges": "+2/+1", "above_valence_edge_in_hse06_ev": 1.56, "below_conduction_edge_in_hse06_ev": 2.62, "above_valence_edge_in_r2scan_ev": 0.86, "notes_on_hse06": ["Here a carrier lies mainly on the film's atoms beyond the defect's first neighbours at charge +1, in a trap that the film has anyway or that the defect made."]}, {"charges": "+1/0", "above_valence_edge_in_hse06_ev": 2.57, "below_conduction_edge_in_hse06_ev": 1.62, "above_valence_edge_in_r2scan_ev": 2.0, "notes_on_hse06": ["Here a carrier lies mainly on the film's atoms beyond the defect's first neighbours at charge +1 and 0, in a trap that the film has anyway or that the defect made."]}, {"charges": "0/−1", "above_valence_edge_in_hse06_ev": 2.73, "below_conduction_edge_in_hse06_ev": 1.46, "above_valence_edge_in_r2scan_ev": 2.12, "notes_on_hse06": ["Here a carrier lies mainly on the film's atoms beyond the defect's first neighbours at charge 0 and −1, in a trap that the film has anyway or that the defect made."]}], "states_in_hse06": [{"charge": "+2", "unpaired_electrons": 0, "lowest_of_the_charges_tried_at_fermi_levels": "below 1.56 eV", "formation_energy_in_r2scan_ev": 2.73, "correction_included_in_hse06_ev": 1.06, "bonds_of_the_added_Br": "Si at 2.24, Si at 2.32 Å", "unpaired_electrons_tried_in_either_method": [0], "starts": {"HSE06": 1, "r²SCAN": 8}, "largest_force_ev_per_angstrom": 0.028, "relaxed_positions_of_atoms_that_moved_over_0.15_angstrom": {"N1": [3.21, 2.59, 8.54], "N5": [0.42, 3.28, 8.54], "N15": [7.21, 5.06, 0.4], "N28": [8.2, 3.92, 2.52], "N29": [4.6, 8.6, 6.69], "N31": [3.22, 7.02, 8.52], "N36": [10.15, 8.75, 7.04], "N54": [8.68, 4.46, 8.77], "N55": [5.83, 7.01, 8.43], "N59": [2.05, 4.71, 9.73], "Si66": [7.46, 4.02, 9.75], "Si84": [8.82, 4.43, 7.07], "Si85": [10.34, 4.61, 9.39], "Si87": [9.04, 7.88, 1.11], "Si108": [10.17, 7.83, 8.45], "Br112": [8.18, 7.56, 9.63]}}, {"charge": "+1", "unpaired_electrons": 1, "carriers": "some trapped elsewhere in the film", "lowest_of_the_charges_tried_at_fermi_levels": "above 1.56 eV and below 2.57 eV", "formation_energy_in_r2scan_ev": 3.58, "correction_included_in_hse06_ev": 0.47, "bonds_of_the_added_Br": "Si at 2.28, Si at 2.35 Å", "atoms_with_most_spin": [{"atom": "Si66", "spin": 0.65, "from_the_added_atom_angstrom": 3.6, "bonds": "N at 1.70, N at 1.76, N at 1.77 Å"}], "other_minima": [{"uncorrected_energy_over_this_in_hse06_ev": 1.7, "unpaired_electrons": 1, "carriers": "on or beside the defect"}], "unpaired_electrons_tried_in_either_method": [1], "starts": {"HSE06": 3, "r²SCAN": 18}, "largest_force_ev_per_angstrom": 0.025, "relaxed_positions_of_atoms_that_moved_over_0.15_angstrom": {"N1": [3.19, 2.59, 8.55], "N5": [0.42, 3.31, 8.53], "N7": [0.31, 6.31, 9.04], "N15": [7.21, 5.07, 0.36], "N29": [4.6, 8.72, 6.62], "N31": [3.06, 7.17, 8.6], "N36": [10.15, 8.74, 7.04], "N51": [3.52, 9.57, 4.38], "N54": [8.62, 4.42, 8.77], "N55": [5.47, 7.02, 8.15], "N56": [2.12, 7.4, 0.46], "Si66": [7.1, 4.14, 9.47], "Si73": [6.14, 8.38, 7.34], "Si77": [3.77, 10.07, 6.04], "Si83": [1.92, 6.44, 9.6], "Si85": [10.21, 4.59, 9.38], "Si87": [9.01, 7.87, 1.11], "Si97": [3.79, 7.24, 7.02], "Si106": [4.55, 7.32, 9.54], "Si108": [10.15, 7.82, 8.45], "Br112": [8.12, 7.59, 9.59]}}, {"charge": "0", "unpaired_electrons": 0, "carriers": "some trapped elsewhere in the film", "lowest_of_the_charges_tried_at_fermi_levels": "above 2.57 eV and below 2.73 eV", "formation_energy_in_r2scan_ev": 5.58, "bonds_of_the_added_Br": "Si at 2.28, Si at 2.35 Å", "trapped_pairs": [{"what": "a pair of electrons", "mainly_on": [{"atom": "Si66", "share": 0.53, "from_the_added_atom_angstrom": 3.6, "bonds": "N at 1.78, N at 1.88, N at 1.90 Å"}]}], "other_minima": [{"uncorrected_energy_over_this_in_hse06_ev": 0.51, "unpaired_electrons": 0, "carriers": "on or beside the defect"}], "unpaired_electrons_tried_in_either_method": [0, 2], "starts": {"HSE06": 2, "r²SCAN": 31}, "largest_force_ev_per_angstrom": 0.024, "relaxed_positions_of_atoms_that_moved_over_0.15_angstrom": {"N1": [3.15, 2.57, 8.54], "N5": [0.41, 3.33, 8.55], "N7": [0.32, 6.3, 9.06], "N15": [7.21, 5.09, 0.36], "N28": [8.18, 3.9, 2.5], "N29": [4.6, 8.73, 6.6], "N31": [3.07, 7.16, 8.59], "N36": [10.16, 8.75, 7.04], "N51": [3.51, 9.57, 4.37], "N54": [8.56, 4.44, 8.75], "N55": [5.48, 7.05, 8.14], "Si66": [6.88, 4.22, 9.29], "Si73": [6.14, 8.4, 7.33], "Si77": [3.77, 10.07, 6.03], "Si83": [1.94, 6.42, 9.59], "Si85": [10.11, 4.59, 9.37], "Si87": [9.01, 7.86, 1.1], "Si97": [3.81, 7.23, 7.01], "Si106": [4.56, 7.31, 9.53], "Si108": [10.16, 7.81, 8.44], "Br112": [8.12, 7.58, 9.58]}}, {"charge": "−1", "unpaired_electrons": 1, "carriers": "some trapped elsewhere in the film", "lowest_of_the_charges_tried_at_fermi_levels": "above 2.73 eV", "formation_energy_in_r2scan_ev": 7.7, "correction_included_in_hse06_ev": 0.01, "bonds_of_the_added_Br": "Si at 2.21 Å", "shortest_new_or_shortened_unbridged_contacts_between_the_films_cations": ["Si69–Si87 at 2.28 Å"], "atoms_with_most_spin": [{"atom": "Si66", "spin": 0.66, "from_the_added_atom_angstrom": 3.8, "bonds": "N at 1.70, N at 1.73, N at 1.78 Å"}], "other_minima": [{"uncorrected_energy_over_this_in_hse06_ev": 0.32, "unpaired_electrons": 1}], "unpaired_electrons_tried_in_either_method": [1], "starts": {"HSE06": 2, "r²SCAN": 29}, "largest_force_ev_per_angstrom": 0.021, "relaxed_positions_of_atoms_that_moved_over_0.15_angstrom": {"N1": [3.16, 2.61, 8.53], "N5": [0.42, 3.39, 8.39], "N7": [0.25, 6.31, 9.02], "N9": [4.26, 0.72, 6.83], "N12": [9.94, 3.91, 0.2], "N13": [9.46, 6.18, 0.9], "N15": [7.03, 4.88, 0.14], "N16": [9.0, 7.91, 4.68], "N21": [2.29, 7.28, 5.97], "N25": [9.08, 1.63, 1.03], "N26": [2.18, 4.73, 6.69], "N29": [4.57, 8.78, 6.7], "N31": [2.97, 7.24, 8.69], "N33": [4.7, 5.72, 5.29], "N37": [7.65, 8.13, 1.92], "N46": [0.92, 8.76, 3.81], "N47": [9.13, 2.88, 6.3], "N50": [7.8, 6.02, 4.04], "N54": [8.54, 4.38, 8.65], "N55": [5.33, 6.99, 8.11], "N56": [2.09, 7.39, 0.49], "N58": [5.68, 5.25, 2.6], "Si66": [7.0, 3.99, 9.27], "Si69": [-0.06, 7.3, 3.73], "Si73": [6.12, 8.37, 7.4], "Si77": [3.79, 10.12, 6.08], "Si83": [1.83, 6.44, 9.63], "Si84": [8.83, 4.47, 6.98], "Si85": [10.11, 4.58, 9.3], "Si87": [9.3, 7.62, 1.58], "Si90": [7.11, 4.65, 3.36], "Si91": [5.5, 4.99, 0.88], "Si97": [3.7, 7.35, 7.14], "Si98": [0.19, 2.68, 1.22], "Si100": [3.52, 4.43, 5.64], "Si102": [5.54, 2.13, 0.22], "Si104": [8.63, 4.81, 0.92], "Si106": [4.49, 7.3, 9.57], "Br112": [7.99, 7.7, 9.47]}}], "notes_on_the_results": {"warnings": ["In Si₃N₄, in both HSE06 and r²SCAN, a longer search lowered a few sites of defects in place of N by 2 eV or more, as the network rebonded about them, so these formation energies are the least settled."]}}